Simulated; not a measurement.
{"formula": "Gd3Sn7", "space_group": "Cmmm", "property": "electric field gradients and quadrupole couplings", "method": {"name": "r²SCAN", "program": "dft", "known_error": "In our tests on 74 crystals, none a known magnet or with a U, 83 quadrupole couplings lay typically 10% from the measured ones, but small ones can be far off, and in four salts with nearly degenerate d orbitals Fe's Mössbauer splittings were mostly 1.6 to 3 times too large."}, "notes": ["The gradients are for atoms at rest. Vzz is the tensor's principal value of largest size. A coupling is the size of eQVzz/h, for the isotope's tabulated quadrupole moment Q (Stone, IAEA, INDC(NDS)-0833, 2021). A site's number counts its element's sites in the structure's order.", "Spin–orbit coupling is left out, which can move the gradients at and beside Gd and Sn. In our tests it moved some heavy elements' by next to nothing, and Bi's in Bi₂Se₃ by over half.", "The gradient at Gd1 and Gd2 is less sure than the known error says: in our tests on three metals, Gd's was 0.4 to 1.6 times the measured one.", "The gradients are those of the magnetic state, whose order, uneven filling of the orbitals or slight distortion can give a site a gradient or an asymmetry that the structure's symmetry forbids. Where it makes a site's atoms differ, the largest is given. An NQR line leaves out the hyperfine field of that order, which would split it.", "The remaining notes are on the crystal's structure and ground state.", "r²SCAN can choose the wrong magnetic order in a metal."], "caution": "Some of these results are doubtful; see the notes after them.", "structure": {"cell": {"a": 4.4, "b": 26.92, "c": 4.454}, "sites": [["Gd", "2a", 0, 0, 0], ["Gd", "4j", 0, 0.3128, 0.5], ["Sn", "2c", 0.5, 0, 0.5], ["Sn", "4i", 0, 0.2133, 0], ["Sn", "4i", 0, 0.4039, 0], ["Sn", "4j", 0, 0.0948, 0.5]], "relaxed_in": "r²SCAN", "starting_structure": "a measured one from the Crystallography Open Database"}, "values": {"sites": {"Gd1": {"Vzz_1e21_V_per_m2": -1.4, "asymmetry": 0.74, "Vzz_axis": "along b", "isotope": "155Gd", "quadrupole_coupling_size_MHz": 43.1, "highest_NQR_line_MHz": 23.4}, "Gd2": {"Vzz_1e21_V_per_m2": -2.35, "asymmetry": 0.39, "Vzz_axis": "along a", "isotope": "155Gd", "quadrupole_coupling_size_MHz": 72.2, "highest_NQR_line_MHz": 37.0}, "Sn1": {"Vzz_1e21_V_per_m2": 26.0, "asymmetry": 0.01}, "Sn2": {"Vzz_1e21_V_per_m2": -16.6, "asymmetry": 0.93}, "Sn3": {"Vzz_1e21_V_per_m2": -10.1, "asymmetry": 0.09}, "Sn4": {"Vzz_1e21_V_per_m2": -9.65, "asymmetry": 0.13}}}, "ground_state": {"method": "r²SCAN", "program": "dft", "energy_above_hull_meV_per_atom": 7, "magnetic_order": "antiferromagnetic"}, "notes_on_the_results": {"notes": ["At Sn1, Sn2, Sn3 and Sn4, a coarser mesh of k-points may change the gradient by up to a quarter, or by 0.04 × 10²¹ V/m² where it is small.", "Where the asymmetry is near 1, Vzz's sign and axis say little."]}, "run_times": {"this_property": ["r²SCAN single point with electric field gradients, 2 runs (20 atoms, spin-polarised): 2.6 min (180 k-points) and 6.9 min (336 k-points) on 16 vCPUs (AMD EPYC)."]}}